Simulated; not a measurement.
{"material": "amorphous Zn₇₄Mg₁₅Zr₁₁ oxide", "nominal_atomic_percent": {"Mg": 7.11, "O": 52.61, "Zn": 35.07, "Zr": 5.21}, "how_its_cells_were_made": "The learned potential PET-MAD-S 1.6 cooled 6 melts of about 99 atoms (starting temperature 2400 to 2700 K) at 55 to 160 K/ps, with its pressure corrected to DFT's, to 45% of their starting temperature, and then to 300 K in a few ps. VASP, in r²SCAN+rVV10 without spin, then relaxed each glass's atoms and volume at 0 K. Springs kept the hot anions from pairing. So fast a quench leaves more disorder than a real glass has, and the composition may really crystallise or unmix.", "cell": "Number 5 of 6. One cell's values scatter about the glass's.", "atoms_in_the_cell": {"Mg": 7, "O": 54, "Zn": 35, "Zr": 6}, "structure": {"method": "A learned potential's quench, last relaxed in r²SCAN+rVV10 by our DFT code.", "cubic_cell_side_angstrom": 10.67, "positions_angstrom": {"Mg": [[3.76, 1.35, 4.03], [3.7, 0.82, 10.48], [1.1, 1.7, 5.96], [0.61, 6.89, 5.53], [2.89, 7.51, 7.77], [0.35, 0.4, 0.18], [5.27, 5.48, 3.34]], "O": [[1.66, 3.2, 7.26], [4.87, 0.76, 8.79], [2.28, 2.5, 4.5], [7.94, 1.76, 8.06], [4.54, 4.57, 4.92], [6.82, 4.88, 9.56], [4.3, 5.85, 10.15], [9.61, 1.71, 10.43], [10.09, 2.67, 5.16], [5.65, 9.49, 6.14], [3.13, 4.5, 2.01], [1.81, 5.42, 4.86], [6.92, 9.35, 9.29], [0.82, 1.8, 1.87], [5.87, 9.45, 3.31], [3.17, 10.11, 3.75], [8.64, 8.87, 7.07], [7.44, 3.81, 5.49], [6.35, 7.57, 0.9], [8.85, 8.86, 3.95], [1.15, 4.18, 9.98], [3.42, 5.66, 7.34], [8.12, 0.74, 5.11], [3.83, 9.5, 0.4], [9.15, 4.44, 0.45], [6.86, 6.6, 3.8], [1.87, 0.93, 9.74], [3.8, 2.89, 10.3], [9.15, 7.2, 1.74], [6.91, 6.42, 7.14], [0.42, 8.72, 6.15], [8.21, 9.78, 1.38], [0.76, 7.52, 3.55], [8.45, 2.2, 2.51], [9.35, 4.2, 8.06], [10.01, 9.77, 9.57], [3.88, 6.94, 3.35], [0.36, 0.15, 4.26], [4.08, 1.33, 2.01], [3.16, 8.04, 5.88], [0.69, 6.55, 7.57], [9.61, 5.85, 5.06], [5.99, 4.36, 1.89], [5.22, 1.46, 5.28], [0.9, 9.62, 1.36], [2.63, 0.38, 6.5], [4.91, 7.76, 8.39], [1.77, 8.73, 8.85], [6.84, 2.09, 10.65], [10.61, 0.47, 7.09], [9.28, 7.13, 9.46], [1.49, 6.71, 0.78], [5.19, 3.63, 7.69], [0.41, 4.69, 2.68]], "Zn": [[5.46, 2.73, 9.32], [8.12, 0.95, 0.98], [4.52, 0.49, 6.92], [7.71, 3.7, 1.45], [8.35, 3.21, 9.56], [10.18, 6.14, 0.34], [5.23, 8.46, 10.23], [7.69, 5.77, 5.37], [5.62, 3.26, 5.88], [8.79, 2.93, 6.7], [4.46, 10.05, 2.12], [2.87, 3.9, 5.9], [9.74, 6.15, 3.19], [6.02, 5.73, 0.47], [8.49, 8.77, 10.42], [7.88, 2.48, 4.27], [2.25, 2.74, 9.06], [3.61, 6.23, 5.42], [0.59, 4.7, 8.08], [6.78, 0.6, 9.09], [10.28, 8.77, 2.51], [1.9, 3.21, 2.75], [2.02, 9.57, 5.35], [0.01, 3.24, 0.61], [4.55, 3.12, 1.43], [10.19, 1.72, 3.36], [1.66, 0.08, 2.71], [1.71, 10.61, 8.12], [4.42, 8.58, 4.46], [2.05, 8.54, 0.16], [6.43, 0.0, 4.75], [2.7, 5.03, 0.06], [9.51, 0.78, 8.62], [0.17, 4.32, 4.73], [8.29, 5.73, 8.56]], "Zr": [[9.53, 10.0, 5.49], [10.47, 8.29, 8.14], [5.15, 5.55, 8.32], [7.38, 8.16, 2.58], [6.65, 8.45, 7.46], [2.05, 6.21, 2.75]]}}, "density": {"method": "The volume that VASP's r²SCAN+rVV10 gave after the learned potential's quench.", "known_error": "It was 4% from the measured density (root mean square) in 45 oxide glasses and dense films.", "g_per_cm3": 5.29}, "thermal_conductivity": {"method": "Calculated by the harmonic theory of Allen and Feldman, in r²SCAN+rVV10 without spin, by our plane-wave PAW DFT code. That relaxed the cell's atoms again at its volume, to 0.003 eV/Å, and found its force constants by perturbation theory, at 500 eV and Γ. They were interpolated to 4×4×4 wavevectors, with the long-ranged forces of the Born charges. A mode's diffusivity sums its couplings to the others by the heat flux, and we gave that sum's delta function a Gaussian's standard deviation of 1 meV, which is four spacings of the lower half of the modes. The modes have Bose–Einstein statistics, and the structure is frozen at every temperature. Anharmonicity, the long free paths of sound waves, any electrons' heat and a film's interfaces are left out.", "known_error": "It usually reads low, and it failed its check on films. For about 55 bulk oxide glasses at room temperature, it gave a median 0.8 of the measured value, and 0.65 to 1.1 for eight in ten. About a quarter of those were measured as diffusivities, which we multiplied by our own heat capacities. For 19 oxide and nitride films the median was 0.8 too, but that range was 0.5 to 1.6, and it predicted the changes between one laboratory's films no better than assuming none. In–Zn and In–Ga–Zn oxides read 0.45 to 0.75, and no oxide of Hf or Zr could be checked. Other temperatures are nearly unchecked, and the cold values can be much lower still, as Si₃N₄'s was at 100 K.", "at_300_k_w_per_m_k": 0.876, "along_x_y_and_z_at_300_k_w_per_m_k": [0.853, 0.878, 0.898], "by_temperature_w_per_m_k": {"100 K": 0.491, "150 K": 0.647, "200 K": 0.754, "250 K": 0.827, "300 K": 0.876, "400 K": 0.936, "500 K": 0.968, "600 K": 0.987}}, "dielectric_response": {"method": "Perturbation theory in r²SCAN+rVV10 by our DFT code, on a shifted 2×2×2 mesh, with the ions' part from the harmonic modes at Γ. One soft mode can dominate that part in a cell.", "known_error": "These weren't themselves checked against measurements. In 356 oxide cells both constants were a median 2% above those of a method in VASP, whose static constant erred by about 25% against measured oxides. That one was 1.6 to 1.8 times too high for five of nine films with much La or Zr, and only 0.4 to 0.6 of the four highest measured constants, those of Nb₂O₅, SrTa₂O₆, LaLuO₃ and a bismuth borate.", "electronic_dielectric_constant": 4.07, "static_dielectric_constant": 16.2, "mean_born_charges_e": {"Mg": 2.04, "O": -2.18, "Zn": 2.11, "Zr": 4.92}}, "notes_on_the_results": {"remarks": ["1 of the 6 melts showed Bragg peaks at first, and ended amorphous only when cooled again, faster."]}, "run_times": ["r²SCAN+rVV10 relaxation, perturbation theory with a field and Allen–Feldman sums in our DFT code (102 atoms): 579 s on 16 vCPUs (AMD EPYC)."]}